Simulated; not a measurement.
{"material": "amorphous Lu₀.₆Zr₀.₄O₁.₇ on GaN", "family": "amorphous insulators on GaN and silicon carbide", "design": {"channel": "GaN", "host": "Lu", "guest": "Zr", "share": 0.4, "nitrogen": 0}, "what": "one periodic stack of amorphous Lu₀.₆Zr₀.₄O₁.₇ and GaN(0001), with two interfaces", "formula": "Ga120Lu24Zr16H18N120O77", "method": "Quenched from the melt with the learned potential PET-MAD, and partly relaxed in r²SCAN with the channel's inner planes held. The barriers use this stack's line-up, HSE06 edges for the channel, and dielectric-dependent PBE0 edges for the vibrating glass. The channel is two mirrored halves, whose backs are capped with hydrogen and face each other across a gap.", "check_against_measurements": {"summary": "Barriers for holes were compared with 18 photoemission values from three groups, mostly of simple oxides on GaN. A change of insulator within one group's values was 0.63 eV off, against 1.03 eV for predicting no change, but among the metal oxides alone it was hardly better than predicting no change. Barriers for electrons failed the same check (1.6 eV off, no better than no change), and oxynitrides, the interface's own dipole and the other properties are unchecked.", "properties": {"barrier for holes": {"bar": "missed, with an error in a change of 0.63 eV, where 0.5 was allowed and predicting no change gives 1.03", "least_change_taken_as_resolved": "0.65 eV"}}, "failed": {"barrier for electrons": "an error in a change of 1.63 eV, against a bar of 0.50 and 1.60 for predicting no change"}}, "known_limit": "Against 12 measured cases on GaN and SiC, ten of this method's conduction edges were within about 0.8 eV, as often high as low. MgO's was about 3 eV too low, and that of an oxide of Al and Ti 1.5 eV too high. So a change in the barrier for electrons between insulators was no better than predicting none.", "caveats": ["By our own rule, a cell is partly crystallised if its cations' strongest Bragg peak is over half a perfect crystal's. Glassy ones have 0.15 to 0.4 of it, and some lie between.", "The hybrid's gaps of these glasses can miss those of real films by about 2 eV either way. Silica's is 9.9 eV against a measured 8.9 (Afanas'ev and Stesmans, 2000), and MgO's barriers on GaN are 2.3 eV for holes and 0.1 for electrons, against a measured 1.2 and 2.8 (Supardan and colleagues, 2019)."], "quench_ps": 13.8, "partly_crystallised": false, "strongest_bragg_peak_of_the_cations": 0.471, "barriers_ev": {"electrons": 1.586, "holes": 1.013}, "r2scan_gap_at_one_k_point_ev": 2.344, "largest_force_left_ev_angstrom": 0.063, "structure_from_learned_potential": {"lattice_angstrom": [[9.567, 5.524, 0.0], [-9.567, 5.524, 0.0], [0.0, 0.0, 44.887]], "sites_fractional": [["Ga", 0.9987, 0.4976, 0.6264], ["Ga", 0.168, 0.836, 0.6246], ["Ga", 0.9998, 0.0033, 0.6211], ["Ga", 0.1721, 0.34, 0.6234], ["Ga", 0.3349, 0.6714, 0.6247], ["Ga", 0.3365, 0.1695, 0.6244], ["Ga", 0.507, 0.5056, 0.6274], ["Ga", 0.669, 0.8414, 0.6224], ["Ga", 0.5004, 0.002, 0.6245], ["Ga", 0.6711, 0.3367, 0.6255], ["Ga", 0.8349, 0.6665, 0.6236], ["Ga", 0.8318, 0.168, 0.6241], ["N", 0.1647, 0.666, 0.6117], ["N", 0.3331, 0.0019, 0.6102], ["N", 0.1706, 0.1708, 0.6103], ["N", 0.342, 0.5078, 0.6111], ["N", 0.4982, 0.8362, 0.6098], ["N", 0.5043, 0.3387, 0.6118], ["N", 0.6699, 0.6718, 0.6109], ["N", 0.8349, 0.0054, 0.6086], ["N", 0.6655, 0.1689, 0.6105], ["N", 0.8357, 0.4997, 0.6105], ["N", 0.0014, 0.835, 0.6102], ["N", 0.0013, 0.334, 0.6106], ["Ga", 0.166, 0.666, 0.5676], ["Ga", 0.3333, 0.0002, 0.567], ["Ga", 0.1679, 0.1678, 0.5667], ["Ga", 0.3355, 0.5016, 0.5674], ["Ga", 0.4992, 0.8337, 0.5667], ["Ga", 0.501, 0.3347, 0.5677], ["Ga", 0.6666, 0.6667, 0.5672], ["Ga", 0.8332, 0.0009, 0.5659], ["Ga", 0.6663, 0.1669, 0.5671], ["Ga", 0.8338, 0.4993, 0.5671], ["Ga", 0.0003, 0.833, 0.5667], ["Ga", 0.0, 0.3335, 0.5672], ["N", 0.0, 0.5, 0.553], ["N", 0.1667, 0.8333, 0.553], ["N", 0.0, 0.0, 0.553], ["N", 0.1667, 0.3333, 0.553], ["N", 0.3333, 0.6667, 0.553], ["N", 0.3333, 0.1667, 0.553], ["N", 0.5, 0.5, 0.553], ["N", 0.6667, 0.8333, 0.553], ["N", 0.5, 0.0, 0.553], ["N", 0.6667, 0.3333, 0.553], ["N", 0.8333, 0.6667, 0.553], ["N", 0.8333, 0.1667, 0.553], ["Ga", 0.0, 0.5, 0.5093], ["Ga", 0.1667, 0.8333, 0.5093], ["Ga", 0.0, 0.0, 0.5093], ["Ga", 0.1667, 0.3333, 0.5093], ["Ga", 0.3333, 0.6667, 0.5093], ["Ga", 0.3333, 0.1667, 0.5093], ["Ga", 0.5, 0.5, 0.5093], ["Ga", 0.6667, 0.8333, 0.5093], ["Ga", 0.5, 0.0, 0.5093], ["Ga", 0.6667, 0.3333, 0.5093], ["Ga", 0.8333, 0.6667, 0.5093], ["Ga", 0.8333, 0.1667, 0.5093], ["N", 0.1667, 0.6667, 0.4951], ["N", 0.3333, 1.0, 0.4951], ["N", 0.1667, 0.1667, 0.4951], ["N", 0.3333, 0.5, 0.4951], ["N", 0.5, 0.8333, 0.4951], ["N", 0.5, 0.3333, 0.4951], ["N", 0.6667, 0.6667, 0.4951], ["N", 0.8333, 1.0, 0.4951], ["N", 0.6667, 0.1667, 0.4951], ["N", 0.8333, 0.5, 0.4951], ["N", 0.0, 0.8333, 0.4951], ["N", 1.0, 0.3333, 0.4951], ["Ga", 0.1667, 0.6667, 0.4515], ["Ga", 0.3333, 1.0, 0.4515], ["Ga", 0.1667, 0.1667, 0.4515], ["Ga", 0.3333, 0.5, 0.4515], ["Ga", 0.5, 0.8333, 0.4515], ["Ga", 0.5, 0.3333, 0.4515], ["Ga", 0.6667, 0.6667, 0.4515], ["Ga", 0.8333, 1.0, 0.4515], ["Ga", 0.6667, 0.1667, 0.4515], ["Ga", 0.8333, 0.5, 0.4515], ["Ga", 0.0, 0.8333, 0.4515], ["Ga", 1.0, 0.3333, 0.4515], ["N", 0.0, 0.5, 0.4372], ["N", 0.1667, 0.8333, 0.4372], ["N", 0.0, 0.0, 0.4372], ["N", 0.1667, 0.3333, 0.4372], ["N", 0.3333, 0.6667, 0.4372], ["N", 0.3333, 0.1667, 0.4372], ["N", 0.5, 0.5, 0.4372], ["N", 0.6667, 0.8333, 0.4372], ["N", 0.5, 0.0, 0.4372], ["N", 0.6667, 0.3333, 0.4372], ["N", 0.8333, 0.6667, 0.4372], ["N", 0.8333, 0.1667, 0.4372], ["Ga", 0.0, 0.5, 0.3936], ["Ga", 0.1667, 0.8333, 0.3936], ["Ga", 0.0, 0.0, 0.3936], ["Ga", 0.1667, 0.3333, 0.3936], ["Ga", 0.3333, 0.6667, 0.3936], ["Ga", 0.3333, 0.1667, 0.3936], ["Ga", 0.5, 0.5, 0.3936], ["Ga", 0.6667, 0.8333, 0.3936], ["Ga", 0.5, 0.0, 0.3936], ["Ga", 0.6667, 0.3333, 0.3936], ["Ga", 0.8333, 0.6667, 0.3936], ["Ga", 0.8333, 0.1667, 0.3936], ["N", 0.1667, 0.6667, 0.3794], ["N", 0.3333, 1.0, 0.3794], ["N", 0.1667, 0.1667, 0.3794], ["N", 0.3333, 0.5, 0.3794], ["N", 0.5, 0.8333, 0.3794], ["N", 0.5, 0.3333, 0.3794], ["N", 0.6667, 0.6667, 0.3794], ["N", 0.8333, 1.0, 0.3794], ["N", 0.6667, 0.1667, 0.3794], ["N", 0.8333, 0.5, 0.3794], ["N", 0.0, 0.8333, 0.3794], ["N", 1.0, 0.3333, 0.3794], ["H", 0.3333, 1.0, 0.3566], ["H", 0.1667, 0.1667, 0.3566], ["H", 0.3333, 0.5, 0.3566], ["H", 0.5, 0.8333, 0.3566], ["H", 0.6667, 0.6667, 0.3566], ["H", 0.6667, 0.1667, 0.3566], ["H", 0.8333, 0.5, 0.3566], ["H", 0.0, 0.8333, 0.3566], ["H", 1.0, 0.3333, 0.3566], ["Ga", 0.0076, 0.5027, 0.0022], ["Ga", 0.1671, 0.8333, 0.001], ["Ga", 0.0011, 0.0027, 0.9983], ["Ga", 0.1716, 0.3341, 0.9998], ["Ga", 0.3363, 0.6658, 0.0003], ["Ga", 0.3335, 0.1665, 0.9989], ["Ga", 0.5016, 0.5019, 0.001], ["Ga", 0.6675, 0.8401, 0.0009], ["Ga", 0.4994, 0.9972, 0.0008], ["Ga", 0.6652, 0.3307, 0.0018], ["Ga", 0.8316, 0.6718, 0.9999], ["Ga", 0.8419, 0.174, 0.9994], ["N", 0.1712, 0.6702, 0.0151], ["N", 0.3338, 0.0013, 0.0143], ["N", 0.168, 0.1657, 0.0139], ["N", 0.3355, 0.5009, 0.015], ["N", 0.5003, 0.8337, 0.0151], ["N", 0.4994, 0.333, 0.0143], ["N", 0.6678, 0.6716, 0.0145], ["N", 0.8368, 0.0039, 0.0138], ["N", 0.669, 0.1649, 0.014], ["N", 0.8344, 0.503, 0.013], ["N", 0.9999, 0.8345, 0.0135], ["N", 0.0063, 0.3363, 0.0153], ["Ga", 0.1679, 0.6675, 0.0583], ["Ga", 0.3335, 0.0006, 0.0578], ["Ga", 0.1668, 0.1664, 0.0574], ["Ga", 0.3332, 0.5, 0.058], ["Ga", 0.4999, 0.8332, 0.0582], ["Ga", 0.4991, 0.3329, 0.0579], ["Ga", 0.6669, 0.6675, 0.058], ["Ga", 0.8344, 0.0008, 0.0575], ["Ga", 0.6674, 0.1659, 0.0578], ["Ga", 0.8336, 0.5008, 0.0576], ["Ga", 0.0, 0.8339, 0.0575], ["Ga", 0.001, 0.3332, 0.0582], ["N", 0.0, 0.5, 0.0721], ["N", 0.1667, 0.8333, 0.0721], ["N", 0.0, 0.0, 0.0721], ["N", 0.1667, 0.3333, 0.0721], ["N", 0.3333, 0.6667, 0.0721], ["N", 0.3333, 0.1667, 0.0721], ["N", 0.5, 0.5, 0.0721], ["N", 0.6667, 0.8333, 0.0721], ["N", 0.5, 0.0, 0.0721], ["N", 0.6667, 0.3333, 0.0721], ["N", 0.8333, 0.6667, 0.0721], ["N", 0.8333, 0.1667, 0.0721], ["Ga", 0.0, 0.5, 0.1157], ["Ga", 0.1667, 0.8333, 0.1157], ["Ga", 0.0, 0.0, 0.1157], ["Ga", 0.1667, 0.3333, 0.1157], ["Ga", 0.3333, 0.6667, 0.1157], ["Ga", 0.3333, 0.1667, 0.1157], ["Ga", 0.5, 0.5, 0.1157], ["Ga", 0.6667, 0.8333, 0.1157], ["Ga", 0.5, 0.0, 0.1157], ["Ga", 0.6667, 0.3333, 0.1157], ["Ga", 0.8333, 0.6667, 0.1157], ["Ga", 0.8333, 0.1667, 0.1157], ["N", 0.1667, 0.6667, 0.13], ["N", 0.3333, 1.0, 0.13], ["N", 0.1667, 0.1667, 0.13], ["N", 0.3333, 0.5, 0.13], ["N", 0.5, 0.8333, 0.13], ["N", 0.5, 0.3333, 0.13], ["N", 0.6667, 0.6667, 0.13], ["N", 0.8333, 1.0, 0.13], ["N", 0.6667, 0.1667, 0.13], ["N", 0.8333, 0.5, 0.13], ["N", 0.0, 0.8333, 0.13], ["N", 1.0, 0.3333, 0.13], ["Ga", 0.1667, 0.6667, 0.1736], ["Ga", 0.3333, 1.0, 0.1736], ["Ga", 0.1667, 0.1667, 0.1736], ["Ga", 0.3333, 0.5, 0.1736], ["Ga", 0.5, 0.8333, 0.1736], ["Ga", 0.5, 0.3333, 0.1736], ["Ga", 0.6667, 0.6667, 0.1736], ["Ga", 0.8333, 1.0, 0.1736], ["Ga", 0.6667, 0.1667, 0.1736], ["Ga", 0.8333, 0.5, 0.1736], ["Ga", 0.0, 0.8333, 0.1736], ["Ga", 1.0, 0.3333, 0.1736], ["N", 0.0, 0.5, 0.1878], ["N", 0.1667, 0.8333, 0.1878], ["N", 0.0, 0.0, 0.1878], ["N", 0.1667, 0.3333, 0.1878], ["N", 0.3333, 0.6667, 0.1878], ["N", 0.3333, 0.1667, 0.1878], ["N", 0.5, 0.5, 0.1878], ["N", 0.6667, 0.8333, 0.1878], ["N", 0.5, 0.0, 0.1878], ["N", 0.6667, 0.3333, 0.1878], ["N", 0.8333, 0.6667, 0.1878], ["N", 0.8333, 0.1667, 0.1878], ["Ga", 0.0, 0.5, 0.2314], ["Ga", 0.1667, 0.8333, 0.2314], ["Ga", 0.0, 0.0, 0.2314], ["Ga", 0.1667, 0.3333, 0.2314], ["Ga", 0.3333, 0.6667, 0.2314], ["Ga", 0.3333, 0.1667, 0.2314], ["Ga", 0.5, 0.5, 0.2314], ["Ga", 0.6667, 0.8333, 0.2314], ["Ga", 0.5, 0.0, 0.2314], ["Ga", 0.6667, 0.3333, 0.2314], ["Ga", 0.8333, 0.6667, 0.2314], ["Ga", 0.8333, 0.1667, 0.2314], ["N", 0.1667, 0.6667, 0.2457], ["N", 0.3333, 1.0, 0.2457], ["N", 0.1667, 0.1667, 0.2457], ["N", 0.3333, 0.5, 0.2457], ["N", 0.5, 0.8333, 0.2457], ["N", 0.5, 0.3333, 0.2457], ["N", 0.6667, 0.6667, 0.2457], ["N", 0.8333, 1.0, 0.2457], ["N", 0.6667, 0.1667, 0.2457], ["N", 0.8333, 0.5, 0.2457], ["N", 0.0, 0.8333, 0.2457], ["N", 1.0, 0.3333, 0.2457], ["H", 0.3333, 1.0, 0.2684], ["H", 0.1667, 0.1667, 0.2684], ["H", 0.3333, 0.5, 0.2684], ["H", 0.5, 0.8333, 0.2684], ["H", 0.6667, 0.6667, 0.2684], ["H", 0.6667, 0.1667, 0.2684], ["H", 0.8333, 0.5, 0.2684], ["H", 0.0, 0.8333, 0.2684], ["H", 1.0, 0.3333, 0.2684], ["O", 0.5026, 0.3004, 0.9052], ["Lu", 0.0321, 0.6472, 0.8752], ["Zr", 0.143, 0.9827, 0.9309], ["O", 0.8679, 0.7314, 0.7863], ["Zr", 0.6565, 0.6931, 0.936], ["O", 0.3452, 0.9959, 0.9104], ["O", 0.5107, 0.5153, 0.9603], ["Lu", 0.5611, 0.0678, 0.8228], ["O", 0.3376, 0.6872, 0.6669], ["O", 0.9902, 0.0054, 0.6624], ["O", 0.2235, 0.4156, 0.9], ["O", 0.7754, 0.0032, 0.7339], ["Lu", 0.8837, 0.8377, 0.8699], ["O", 0.0123, 0.5064, 0.9613], ["Zr", 0.5177, 0.16, 0.9337], ["O", 0.9758, 0.2499, 0.792], ["O", 0.0179, 0.4301, 0.7289], ["Lu", 0.7817, 0.2761, 0.8758], ["O", 0.6638, 0.8516, 0.9591], ["O", 0.9924, 0.4636, 0.6674], ["O", 0.0075, 0.9958, 0.9572], ["O", 0.3379, 0.1626, 0.957], ["Lu", 0.3459, 0.6753, 0.7544], ["Zr", 0.3109, 0.8084, 0.9356], ["O", 0.9403, 0.2032, 0.8976], ["O", 0.7696, 0.1355, 0.8438], ["Zr", 0.3239, 0.8503, 0.6937], ["Lu", 0.3795, 0.381, 0.8116], ["O", 0.6794, 0.3382, 0.6679], ["O", 0.9823, 0.2151, 0.7045], ["O", 0.7938, 0.6125, 0.8672], ["Lu", 0.0508, 0.3694, 0.9322], ["O", 0.019, 0.0423, 0.8414], ["O", 0.8504, 0.6519, 0.6642], ["O", 0.9162, 0.4611, 0.9038], ["O", 0.236, 0.2716, 0.729], ["Zr", 0.8598, 0.0617, 0.8174], ["O", 0.7608, 0.8509, 0.8335], ["O", 0.4395, 0.8349, 0.8335], ["O", 0.4832, 0.8479, 0.7181], ["O", 0.1676, 0.8393, 0.6664], ["Lu", 0.5661, 0.7594, 0.8132], ["O", 0.7719, 0.854, 0.9059], ["O", 0.9059, 0.4489, 0.8411], ["O", 0.6642, 0.3221, 0.9601], ["O", 0.5244, 0.3389, 0.7154], ["O", 0.9282, 0.706, 0.7266], ["Lu", 0.0347, 0.1579, 0.7524], ["Lu", 0.7833, 0.0405, 0.927], ["O", 0.2007, 0.3583, 0.6637], ["Lu", 0.6552, 0.3448, 0.7575], ["O", 0.1651, 0.3932, 0.8376], ["O", 0.6741, 0.9914, 0.7953], ["Lu", 0.5661, 0.4686, 0.8673], ["Lu", 0.5358, 0.7097, 0.6898], ["O", 0.155, 0.8592, 0.7786], ["O", 0.6597, 0.13, 0.9113], ["O", 0.8602, 0.4647, 0.7807], ["Zr", 0.4202, 0.4289, 0.742], ["Zr", 0.7082, 0.5405, 0.6969], ["O", 0.878, 0.1968, 0.9592], ["Lu", 0.1695, 0.1811, 0.6874], ["Lu", 0.1755, 0.4953, 0.6932], ["O", 0.6591, 0.1725, 0.7206], ["Lu", 0.1235, 0.2328, 0.871], ["O", 0.6377, 0.5694, 0.7381], ["Lu", 0.8404, 0.4991, 0.9429], ["Lu", 0.3581, 0.3657, 0.9294], ["O", 0.4742, 0.0059, 0.6654], ["Lu", 0.365, 0.124, 0.8698], ["Zr", 0.8556, 0.3111, 0.6973], ["O", 0.5658, 0.1424, 0.7768], ["O", 0.2311, 0.6907, 0.8991], ["Zr", 0.5047, 0.1782, 0.6909], ["O", 0.3525, 0.0212, 0.7193], ["O", 0.1495, 0.6067, 0.7826], ["O", 0.3965, 0.8734, 0.7757], ["O", 0.3381, 0.6781, 0.9596], ["O", 0.4465, 0.3039, 0.7724], ["O", 0.6658, 0.8809, 0.6619], ["Lu", 0.3069, 0.583, 0.8678], ["O", 0.9079, 0.9767, 0.7802], ["O", 0.3667, 0.5575, 0.7178], ["Zr", 0.0423, 0.4411, 0.8124], ["O", 0.4629, 0.576, 0.8411], ["O", 0.1762, 0.1141, 0.7833], ["O", 0.3424, 0.1749, 0.6659], ["O", 0.1702, 0.8355, 0.9587], ["O", 0.5213, 0.5716, 0.9035], ["O", 0.7575, 0.7807, 0.701], ["Zr", 0.8344, 0.0071, 0.6907], ["Zr", 0.251, 0.8014, 0.813], ["O", 0.8053, 0.4487, 0.7204], ["O", 0.4802, 0.9848, 0.9593], ["O", 0.0396, 0.7803, 0.835], ["O", 0.8058, 0.1558, 0.6649], ["O", 0.0122, 0.0013, 0.7181], ["O", 0.2009, 0.1404, 0.9021], ["O", 0.0397, 0.8287, 0.9], ["O", 0.6026, 0.4622, 0.8185], ["O", 0.809, 0.6649, 0.9568], ["O", 0.1711, 0.6313, 0.841], ["Lu", 0.7828, 0.7952, 0.75], ["O", 0.5492, 0.5372, 0.6685], ["Zr", 0.5997, 0.9882, 0.753], ["Zr", 0.996, 0.588, 0.7468], ["Lu", 0.8187, 0.5732, 0.8182], ["O", 0.5786, 0.2191, 0.8556], ["O", 0.3576, 0.5037, 0.7772], ["O", 0.1936, 0.6906, 0.7212], ["Zr", 0.0368, 0.9178, 0.802], ["Lu", 0.993, 0.8332, 0.6894], ["O", 0.3435, 0.2908, 0.8546], ["Lu", 0.3334, 0.0656, 0.7681], ["O", 0.5765, 0.7689, 0.7643], ["O", 0.1915, 0.3403, 0.9592], ["O", 0.3332, 0.0123, 0.8248]]}, "structure_after_r2scan": {"lattice_angstrom": [[9.567, 5.524, 0.0], [-9.567, 5.524, 0.0], [0.0, 0.0, 44.887]], "sites_fractional": [["Ga", 0.9964, 0.4945, 0.6267], ["Ga", 0.1668, 0.8334, 0.625], ["Ga", 0.9982, 0.0007, 0.6214], ["Ga", 0.1705, 0.3368, 0.6236], ["Ga", 0.3336, 0.6685, 0.6254], ["Ga", 0.3354, 0.1669, 0.6247], ["Ga", 0.5055, 0.5032, 0.6271], ["Ga", 0.666, 0.8381, 0.6235], ["Ga", 0.4988, 0.9989, 0.6249], ["Ga", 0.6689, 0.3337, 0.6258], ["Ga", 0.8335, 0.664, 0.6237], ["Ga", 0.8302, 0.1655, 0.6244], ["N", 0.1633, 0.6633, 0.6119], ["N", 0.3321, 0.9995, 0.6104], ["N", 0.1694, 0.168, 0.6103], ["N", 0.3401, 0.5051, 0.6112], ["N", 0.4964, 0.8335, 0.61], ["N", 0.5027, 0.336, 0.6117], ["N", 0.6691, 0.6702, 0.6109], ["N", 0.8327, 0.0022, 0.6092], ["N", 0.6638, 0.1664, 0.6107], ["N", 0.8337, 0.4967, 0.6105], ["N", 0.0005, 0.8328, 0.6104], ["N", 0.9998, 0.3314, 0.6107], ["Ga", 0.1659, 0.6657, 0.5679], ["Ga", 0.3332, 0.9999, 0.5672], ["Ga", 0.1678, 0.1674, 0.5669], ["Ga", 0.3353, 0.5015, 0.5676], ["Ga", 0.499, 0.8334, 0.567], ["Ga", 0.5008, 0.3343, 0.5678], ["Ga", 0.6666, 0.6669, 0.5675], ["Ga", 0.8328, 0.0005, 0.5664], ["Ga", 0.666, 0.1667, 0.5673], ["Ga", 0.8336, 0.4989, 0.5673], ["Ga", 0.0003, 0.8327, 0.5669], ["Ga", 0.9997, 0.3332, 0.5674], ["N", 0.0, 0.5, 0.553], ["N", 0.1667, 0.8333, 0.553], ["N", 0.0, 0.0, 0.553], ["N", 0.1667, 0.3333, 0.553], ["N", 0.3333, 0.6667, 0.553], ["N", 0.3333, 0.1667, 0.553], ["N", 0.5, 0.5, 0.553], ["N", 0.6667, 0.8333, 0.553], ["N", 0.5, 0.0, 0.553], ["N", 0.6667, 0.3333, 0.553], ["N", 0.8333, 0.6667, 0.553], ["N", 0.8333, 0.1667, 0.553], ["Ga", 0.0, 0.5, 0.5093], ["Ga", 0.1667, 0.8333, 0.5093], ["Ga", 0.0, 0.0, 0.5093], ["Ga", 0.1667, 0.3333, 0.5093], ["Ga", 0.3333, 0.6667, 0.5093], ["Ga", 0.3333, 0.1667, 0.5093], ["Ga", 0.5, 0.5, 0.5093], ["Ga", 0.6667, 0.8333, 0.5093], ["Ga", 0.5, 0.0, 0.5093], ["Ga", 0.6667, 0.3333, 0.5093], ["Ga", 0.8333, 0.6667, 0.5093], ["Ga", 0.8333, 0.1667, 0.5093], ["N", 0.1667, 0.6667, 0.4951], ["N", 0.3333, 1.0, 0.4951], ["N", 0.1667, 0.1667, 0.4951], ["N", 0.3333, 0.5, 0.4951], ["N", 0.5, 0.8333, 0.4951], ["N", 0.5, 0.3333, 0.4951], ["N", 0.6667, 0.6667, 0.4951], ["N", 0.8333, 1.0, 0.4951], ["N", 0.6667, 0.1667, 0.4951], ["N", 0.8333, 0.5, 0.4951], ["N", 0.0, 0.8333, 0.4951], ["N", 1.0, 0.3333, 0.4951], ["Ga", 0.1667, 0.6667, 0.4515], ["Ga", 0.3333, 1.0, 0.4515], ["Ga", 0.1667, 0.1667, 0.4515], ["Ga", 0.3333, 0.5, 0.4515], ["Ga", 0.5, 0.8333, 0.4515], ["Ga", 0.5, 0.3333, 0.4515], ["Ga", 0.6667, 0.6667, 0.4515], ["Ga", 0.8333, 1.0, 0.4515], ["Ga", 0.6667, 0.1667, 0.4515], ["Ga", 0.8333, 0.5, 0.4515], ["Ga", 0.0, 0.8333, 0.4515], ["Ga", 1.0, 0.3333, 0.4515], ["N", 0.0, 0.5, 0.4372], ["N", 0.1667, 0.8333, 0.4372], ["N", 0.0, 0.0, 0.4372], ["N", 0.1667, 0.3333, 0.4372], ["N", 0.3333, 0.6667, 0.4372], ["N", 0.3333, 0.1667, 0.4372], ["N", 0.5, 0.5, 0.4372], ["N", 0.6667, 0.8333, 0.4372], ["N", 0.5, 0.0, 0.4372], ["N", 0.6667, 0.3333, 0.4372], ["N", 0.8333, 0.6667, 0.4372], ["N", 0.8333, 0.1667, 0.4372], ["Ga", 0.0, 0.5, 0.3936], ["Ga", 0.1667, 0.8333, 0.3936], ["Ga", 0.0, 0.0, 0.3936], ["Ga", 0.1667, 0.3333, 0.3936], ["Ga", 0.3333, 0.6667, 0.3936], ["Ga", 0.3333, 0.1667, 0.3936], ["Ga", 0.5, 0.5, 0.3936], ["Ga", 0.6667, 0.8333, 0.3936], ["Ga", 0.5, 0.0, 0.3936], ["Ga", 0.6667, 0.3333, 0.3936], ["Ga", 0.8333, 0.6667, 0.3936], ["Ga", 0.8333, 0.1667, 0.3936], ["N", 0.1667, 0.6667, 0.3794], ["N", 0.3333, 1.0, 0.3794], ["N", 0.1667, 0.1667, 0.3794], ["N", 0.3333, 0.5, 0.3794], ["N", 0.5, 0.8333, 0.3794], ["N", 0.5, 0.3333, 0.3794], ["N", 0.6667, 0.6667, 0.3794], ["N", 0.8333, 1.0, 0.3794], ["N", 0.6667, 0.1667, 0.3794], ["N", 0.8333, 0.5, 0.3794], ["N", 0.0, 0.8333, 0.3794], ["N", 1.0, 0.3333, 0.3794], ["H", 0.3333, 1.0, 0.3566], ["H", 0.1667, 0.1667, 0.3566], ["H", 0.3333, 0.5, 0.3566], ["H", 0.5, 0.8333, 0.3566], ["H", 0.6667, 0.6667, 0.3566], ["H", 0.6667, 0.1667, 0.3566], ["H", 0.8333, 0.5, 0.3566], ["H", 0.0, 0.8333, 0.3566], ["H", 1.0, 0.3333, 0.3566], ["Ga", 0.0047, 0.5011, 0.0019], ["Ga", 0.1654, 0.8319, 0.0012], ["Ga", 0.9991, 0.0008, 0.9983], ["Ga", 0.1694, 0.3331, 0.9997], ["Ga", 0.3347, 0.6648, 0.0005], ["Ga", 0.3311, 0.1646, 0.9989], ["Ga", 0.4988, 0.4995, 0.0012], ["Ga", 0.665, 0.8375, 0.0009], ["Ga", 0.497, 0.9953, 0.0009], ["Ga", 0.6631, 0.3288, 0.0019], ["Ga", 0.8294, 0.6693, 0.9996], ["Ga", 0.8398, 0.1719, 0.9993], ["N", 0.169, 0.6684, 0.0151], ["N", 0.3318, 0.9998, 0.0146], ["N", 0.1659, 0.1644, 0.0138], ["N", 0.3335, 0.4995, 0.0151], ["N", 0.4987, 0.8323, 0.0153], ["N", 0.4975, 0.331, 0.0145], ["N", 0.6659, 0.6695, 0.0145], ["N", 0.8348, 0.002, 0.0138], ["N", 0.6674, 0.1633, 0.0141], ["N", 0.8322, 0.5013, 0.0133], ["N", 0.9978, 0.8324, 0.0135], ["N", 0.0042, 0.3351, 0.0152], ["Ga", 0.1675, 0.6672, 0.0581], ["Ga", 0.3333, 0.0005, 0.0578], ["Ga", 0.1666, 0.1663, 0.0572], ["Ga", 0.3329, 0.4998, 0.058], ["Ga", 0.4998, 0.8331, 0.0582], ["Ga", 0.4988, 0.3326, 0.0579], ["Ga", 0.6666, 0.6672, 0.0579], ["Ga", 0.8341, 0.0006, 0.0574], ["Ga", 0.6671, 0.1656, 0.0577], ["Ga", 0.8333, 0.5007, 0.0576], ["Ga", 0.9996, 0.8336, 0.0574], ["Ga", 0.0009, 0.3331, 0.058], ["N", 0.0, 0.5, 0.0721], ["N", 0.1667, 0.8333, 0.0721], ["N", 0.0, 0.0, 0.0721], ["N", 0.1667, 0.3333, 0.0721], ["N", 0.3333, 0.6667, 0.0721], ["N", 0.3333, 0.1667, 0.0721], ["N", 0.5, 0.5, 0.0721], ["N", 0.6667, 0.8333, 0.0721], ["N", 0.5, 0.0, 0.0721], ["N", 0.6667, 0.3333, 0.0721], ["N", 0.8333, 0.6667, 0.0721], ["N", 0.8333, 0.1667, 0.0721], ["Ga", 0.0, 0.5, 0.1157], ["Ga", 0.1667, 0.8333, 0.1157], ["Ga", 0.0, 0.0, 0.1157], ["Ga", 0.1667, 0.3333, 0.1157], ["Ga", 0.3333, 0.6667, 0.1157], ["Ga", 0.3333, 0.1667, 0.1157], ["Ga", 0.5, 0.5, 0.1157], ["Ga", 0.6667, 0.8333, 0.1157], ["Ga", 0.5, 0.0, 0.1157], ["Ga", 0.6667, 0.3333, 0.1157], ["Ga", 0.8333, 0.6667, 0.1157], ["Ga", 0.8333, 0.1667, 0.1157], ["N", 0.1667, 0.6667, 0.13], ["N", 0.3333, 1.0, 0.13], ["N", 0.1667, 0.1667, 0.13], ["N", 0.3333, 0.5, 0.13], ["N", 0.5, 0.8333, 0.13], ["N", 0.5, 0.3333, 0.13], ["N", 0.6667, 0.6667, 0.13], ["N", 0.8333, 1.0, 0.13], ["N", 0.6667, 0.1667, 0.13], ["N", 0.8333, 0.5, 0.13], ["N", 0.0, 0.8333, 0.13], ["N", 1.0, 0.3333, 0.13], ["Ga", 0.1667, 0.6667, 0.1736], ["Ga", 0.3333, 1.0, 0.1736], ["Ga", 0.1667, 0.1667, 0.1736], ["Ga", 0.3333, 0.5, 0.1736], ["Ga", 0.5, 0.8333, 0.1736], ["Ga", 0.5, 0.3333, 0.1736], ["Ga", 0.6667, 0.6667, 0.1736], ["Ga", 0.8333, 1.0, 0.1736], ["Ga", 0.6667, 0.1667, 0.1736], ["Ga", 0.8333, 0.5, 0.1736], ["Ga", 0.0, 0.8333, 0.1736], ["Ga", 1.0, 0.3333, 0.1736], ["N", 0.0, 0.5, 0.1878], ["N", 0.1667, 0.8333, 0.1878], ["N", 0.0, 0.0, 0.1878], ["N", 0.1667, 0.3333, 0.1878], ["N", 0.3333, 0.6667, 0.1878], ["N", 0.3333, 0.1667, 0.1878], ["N", 0.5, 0.5, 0.1878], ["N", 0.6667, 0.8333, 0.1878], ["N", 0.5, 0.0, 0.1878], ["N", 0.6667, 0.3333, 0.1878], ["N", 0.8333, 0.6667, 0.1878], ["N", 0.8333, 0.1667, 0.1878], ["Ga", 0.0, 0.5, 0.2314], ["Ga", 0.1667, 0.8333, 0.2314], ["Ga", 0.0, 0.0, 0.2314], ["Ga", 0.1667, 0.3333, 0.2314], ["Ga", 0.3333, 0.6667, 0.2314], ["Ga", 0.3333, 0.1667, 0.2314], ["Ga", 0.5, 0.5, 0.2314], ["Ga", 0.6667, 0.8333, 0.2314], ["Ga", 0.5, 0.0, 0.2314], ["Ga", 0.6667, 0.3333, 0.2314], ["Ga", 0.8333, 0.6667, 0.2314], ["Ga", 0.8333, 0.1667, 0.2314], ["N", 0.1667, 0.6667, 0.2457], ["N", 0.3333, 1.0, 0.2457], ["N", 0.1667, 0.1667, 0.2457], ["N", 0.3333, 0.5, 0.2457], ["N", 0.5, 0.8333, 0.2457], ["N", 0.5, 0.3333, 0.2457], ["N", 0.6667, 0.6667, 0.2457], ["N", 0.8333, 1.0, 0.2457], ["N", 0.6667, 0.1667, 0.2457], ["N", 0.8333, 0.5, 0.2457], ["N", 0.0, 0.8333, 0.2457], ["N", 1.0, 0.3333, 0.2457], ["H", 0.3333, 1.0, 0.2684], ["H", 0.1667, 0.1667, 0.2684], ["H", 0.3333, 0.5, 0.2684], ["H", 0.5, 0.8333, 0.2684], ["H", 0.6667, 0.6667, 0.2684], ["H", 0.6667, 0.1667, 0.2684], ["H", 0.8333, 0.5, 0.2684], ["H", 0.0, 0.8333, 0.2684], ["H", 1.0, 0.3333, 0.2684], ["O", 0.5006, 0.2942, 0.9054], ["Lu", 0.0261, 0.6337, 0.8757], ["Zr", 0.1363, 0.9731, 0.931], ["O", 0.8588, 0.7144, 0.7864], ["Zr", 0.6472, 0.6836, 0.9361], ["O", 0.3393, 0.9881, 0.911], ["O", 0.5046, 0.5074, 0.9605], ["Lu", 0.5509, 0.0398, 0.8238], ["O", 0.3344, 0.6786, 0.6676], ["O", 0.9901, 0.0017, 0.6626], ["O", 0.2166, 0.4048, 0.8998], ["O", 0.7758, 0.9964, 0.7346], ["Lu", 0.8749, 0.8221, 0.8703], ["O", 0.0037, 0.5008, 0.9611], ["Zr", 0.5137, 0.154, 0.9339], ["O", 0.9652, 0.2321, 0.7926], ["O", 0.0139, 0.4237, 0.729], ["Lu", 0.7745, 0.2586, 0.8758], ["O", 0.659, 0.8441, 0.9594], ["O", 0.9871, 0.4566, 0.6675], ["O", 0.0026, 0.9895, 0.9573], ["O", 0.3345, 0.1583, 0.9572], ["Lu", 0.3391, 0.6613, 0.7548], ["Zr", 0.3059, 0.8019, 0.9357], ["O", 0.9345, 0.1919, 0.8977], ["O", 0.7613, 0.1123, 0.8449], ["Zr", 0.3213, 0.8391, 0.6938], ["Lu", 0.3718, 0.3594, 0.8112], ["O", 0.6742, 0.3321, 0.6681], ["O", 0.98, 0.2094, 0.7049], ["O", 0.7874, 0.5971, 0.8683], ["Lu", 0.0437, 0.3627, 0.9316], ["O", 0.0094, 0.0245, 0.8424], ["O", 0.8496, 0.6461, 0.664], ["O", 0.9118, 0.4469, 0.9037], ["O", 0.2322, 0.2627, 0.73], ["Zr", 0.8517, 0.0417, 0.8178], ["O", 0.7515, 0.8294, 0.8335], ["O", 0.4286, 0.8057, 0.8339], ["O", 0.4781, 0.8364, 0.7187], ["O", 0.1665, 0.8344, 0.6666], ["Lu", 0.5576, 0.734, 0.8124], ["O", 0.7649, 0.8428, 0.906], ["O", 0.895, 0.4291, 0.8412], ["O", 0.66, 0.3165, 0.9604], ["O", 0.5266, 0.3312, 0.7165], ["O", 0.9193, 0.6966, 0.7271], ["Lu", 0.0306, 0.147, 0.753], ["Lu", 0.7811, 0.0318, 0.9274], ["O", 0.1961, 0.3496, 0.6638], ["Lu", 0.6534, 0.3193, 0.7577], ["O", 0.1594, 0.3782, 0.837], ["O", 0.6668, 0.9694, 0.7962], ["Lu", 0.5575, 0.4571, 0.8679], ["Lu", 0.5391, 0.6969, 0.6929], ["O", 0.1469, 0.8412, 0.7785], ["O", 0.6552, 0.1202, 0.9125], ["O", 0.8558, 0.4507, 0.781], ["Zr", 0.4189, 0.4175, 0.7418], ["Zr", 0.7058, 0.5274, 0.6956], ["O", 0.8746, 0.1908, 0.9593], ["Lu", 0.1673, 0.1746, 0.688], ["Lu", 0.1703, 0.4859, 0.6933], ["O", 0.6578, 0.1661, 0.7214], ["Lu", 0.1171, 0.2198, 0.871], ["O", 0.619, 0.5788, 0.7306], ["Lu", 0.8325, 0.492, 0.9416], ["Lu", 0.3503, 0.3562, 0.9294], ["O", 0.4714, 0.9993, 0.6658], ["Lu", 0.3578, 0.1071, 0.8696], ["Zr", 0.8529, 0.304, 0.6978], ["O", 0.5603, 0.1214, 0.778], ["O", 0.2258, 0.6817, 0.8994], ["Zr", 0.4994, 0.1681, 0.6914], ["O", 0.3521, 0.013, 0.7198], ["O", 0.1439, 0.5899, 0.7831], ["O", 0.3899, 0.8574, 0.777], ["O", 0.3357, 0.6747, 0.9599], ["O", 0.4485, 0.2917, 0.7719], ["O", 0.6565, 0.871, 0.663], ["Lu", 0.3025, 0.5722, 0.8674], ["O", 0.9064, 0.9634, 0.7805], ["O", 0.3562, 0.543, 0.7183], ["Zr", 0.0322, 0.423, 0.8126], ["O", 0.4556, 0.5564, 0.8415], ["O", 0.1765, 0.1016, 0.7854], ["O", 0.3413, 0.1703, 0.6662], ["O", 0.1661, 0.8299, 0.9591], ["O", 0.5122, 0.5625, 0.9038], ["O", 0.7683, 0.7881, 0.6997], ["Zr", 0.8313, 0.0008, 0.6906], ["Zr", 0.2416, 0.7807, 0.8134], ["O", 0.8019, 0.4418, 0.7212], ["O", 0.4741, 0.9797, 0.9599], ["O", 0.0306, 0.7628, 0.8352], ["O", 0.8027, 0.1497, 0.665], ["O", 0.0146, 0.9962, 0.7186], ["O", 0.1966, 0.1325, 0.9028], ["O", 0.0342, 0.8173, 0.9003], ["O", 0.5959, 0.4446, 0.8195], ["O", 0.8015, 0.6571, 0.957], ["O", 0.159, 0.6128, 0.8416], ["Lu", 0.7832, 0.7883, 0.7492], ["O", 0.5476, 0.53, 0.6678], ["Zr", 0.5966, 0.9709, 0.7536], ["Zr", 0.9912, 0.5808, 0.7474], ["Lu", 0.8109, 0.5563, 0.8187], ["O", 0.5686, 0.1921, 0.8565], ["O", 0.3661, 0.4982, 0.7781], ["O", 0.1882, 0.684, 0.7219], ["Zr", 0.031, 0.901, 0.8024], ["Lu", 0.9904, 0.8266, 0.6901], ["O", 0.3366, 0.274, 0.8546], ["Lu", 0.3292, 0.048, 0.7688], ["O", 0.5735, 0.7598, 0.7632], ["O", 0.1872, 0.3385, 0.9593], ["O", 0.3241, 0.9891, 0.8259]]}, "definitions": "The barrier for holes is the channel's valence edge less the insulator's, and that for electrons is the insulator's conduction edge less the channel's. By our own rule, the glass's valence edge passes over one filled level for every 20 anions, which in oxides usually puts it 0.2 to 0.7 eV under the highest, and with nitrogen can put it further. Its conduction edge passes over up to as many empty levels that are spread over fewer than ten atoms.", "run_times": ["r²SCAN and HSE06 on the channel's crystal (4 atoms): 11 s on 16 vCPUs (Intel Xeon).", "melt, quench and vibrations of the glass with PET-MAD, 6 runs (100 atoms): 1,894 to 2,668 s each on 4 vCPUs (AMD EPYC).", "r²SCAN relaxation of the glass in the DFT code, 6 runs (100 atoms): 216 to 602 s each on 16 vCPUs (AMD EPYC).", "levels of the glass in the DFT code, once with HSE06 and twice with dielectric-dependent PBE0, 6 runs (100 atoms): 391 to 844 s each on 16 vCPUs (AMD EPYC, Intel Xeon).", "melt and quench of the insulator on the channel with PET-MAD, 10 runs (285 atoms): 1,438 to 1,776 s each on 16 vCPUs (AMD EPYC).", "r²SCAN relaxation of the stack in the DFT code, 10 runs (375 atoms): 479 to 1,778 s each on 16 vCPUs (AMD EPYC, Intel Xeon)."]}